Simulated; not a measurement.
{"material": "amorphous Ge₃₅Sb₃₂S₃₃", "nominal_atomic_percent": {"Ge": 35.0, "S": 33.0, "Sb": 32.0}, "how_its_cells_were_made": "A learned potential (a NEP) cooled 6 melts of about 100 atoms (starting temperature 1200 K) at 0.7 K/ps, under 0.3 GPa, and another, PET-MAD, annealed them. VASP, in r²SCAN+rVV10 without spin, then relaxed each glass's atoms and volume at 0 K. The melts were cooled under a load, which was chosen to bring six trial glasses near their measured densities. So fast a quench leaves more disorder than a real glass has, and the composition may really crystallise or unmix.", "cell": "Number 6 of 6. One cell's values scatter about the glass's.", "atoms_in_the_cell": {"Ge": 35, "S": 33, "Sb": 32}, "structure": {"method": "A learned potential's quench, last relaxed in r²SCAN+rVV10 by our DFT code.", "cubic_cell_side_angstrom": 13.845, "positions_angstrom": {"Ge": [[1.15, 8.17, 3.24], [11.15, 4.16, 6.79], [4.71, 7.1, 6.59], [10.67, 3.99, 11.04], [4.86, 1.07, 3.88], [0.59, 4.69, 3.75], [6.81, 6.93, 7.88], [2.35, 10.29, 12.93], [9.57, 0.95, 7.6], [0.73, 2.93, 12.03], [2.04, 10.42, 10.48], [10.64, 3.31, 2.76], [13.02, 4.77, 11.47], [4.55, 8.01, 11.23], [7.88, 5.93, 2.26], [0.59, 1.01, 6.83], [7.59, 13.64, 1.43], [8.08, 1.93, 9.35], [4.04, 12.57, 4.15], [4.95, 12.22, 10.38], [8.16, 3.59, 3.01], [11.71, 1.35, 8.8], [3.0, 6.1, 8.14], [11.11, 7.55, 12.77], [12.1, 12.49, 6.58], [0.75, 7.18, 8.81], [12.37, 10.09, 5.65], [10.69, 4.63, 0.67], [2.7, 4.12, 5.02], [12.96, 7.69, 5.9], [13.14, 11.51, 13.8], [2.55, 11.32, 2.61], [4.53, 0.14, 7.3], [1.61, 13.69, 11.83], [12.05, 4.66, 4.49]], "S": [[12.95, 2.96, 7.8], [0.91, 6.22, 2.12], [0.29, 6.68, 11.0], [10.09, 6.47, 11.11], [13.19, 13.4, 8.46], [2.81, 1.99, 4.3], [11.46, 1.69, 10.97], [9.8, 6.67, 1.24], [9.35, 3.85, 9.22], [6.28, 6.34, 0.77], [1.25, 7.26, 5.37], [1.24, 1.66, 10.28], [7.59, 7.31, 4.03], [2.36, 4.06, 7.28], [9.93, 2.3, 5.85], [0.07, 2.92, 2.45], [6.29, 3.05, 8.57], [4.91, 0.72, 11.13], [11.61, 6.91, 4.26], [13.76, 1.4, 13.48], [12.69, 6.46, 7.76], [13.0, 0.17, 5.19], [5.91, 12.52, 8.3], [0.4, 9.5, 13.73], [9.5, 3.56, 12.95], [3.63, 8.49, 13.25], [13.54, 12.29, 11.71], [2.95, 12.83, 6.17], [2.47, 3.66, 13.25], [2.6, 12.51, 9.81], [3.81, 9.3, 9.52], [6.03, 0.98, 5.8], [12.56, 5.58, 13.59]], "Sb": [[9.8, 9.51, 5.87], [10.02, 8.3, 8.52], [6.81, 5.56, 10.23], [9.63, 10.5, 2.69], [7.41, 0.8, 11.75], [3.4, 12.49, 0.39], [0.19, 9.83, 8.73], [11.2, 0.67, 2.4], [7.42, 9.38, 8.94], [8.99, 13.1, 3.69], [11.66, 9.74, 10.38], [4.05, 2.14, 9.21], [3.73, 8.79, 2.77], [5.05, 5.3, 4.65], [10.39, 11.1, 13.71], [6.69, 9.76, 2.41], [0.11, 12.49, 2.38], [6.14, 11.63, 0.31], [1.86, 1.95, 1.13], [7.45, 3.65, 5.57], [6.15, 11.06, 4.96], [3.83, 9.43, 5.61], [10.38, 12.25, 9.89], [7.99, 11.79, 11.38], [7.16, 8.2, 11.53], [6.22, 2.14, 1.73], [3.93, 5.47, 10.59], [8.7, 6.2, 6.05], [12.77, 9.89, 3.01], [9.83, 0.09, 13.74], [9.37, 12.15, 7.14], [4.19, 5.77, 1.99]]}}, "density": {"method": "The volume that VASP's r²SCAN+rVV10 gave after the learned potential's quench.", "known_error": "It was about 4% under the measured density in 32 chalcogenide glasses and films.", "g_per_cm3": 4.69}, "thermal_conductivity": {"method": "Calculated by the harmonic theory of Allen and Feldman, in r²SCAN+rVV10 without spin, by our plane-wave PAW DFT code. That relaxed the cell's atoms again at its volume, to 0.003 eV/Å, and found its force constants by perturbation theory, at 300 eV and Γ. They were interpolated to 4×4×4 wavevectors. The long-ranged forces of the Born charges are left out in this cell, where the filled and empty levels at that k-point, which may be a defect's, lie within 0.5 eV, and the levels there are smeared by 0.05 eV. A mode's diffusivity sums its couplings to the others by the heat flux, and we gave that sum's delta function a Gaussian's standard deviation of 0.47 meV, which is four spacings of the lower half of the modes. The modes have Bose–Einstein statistics, and the structure is frozen at every temperature. Anharmonicity, the long free paths of sound waves, any electrons' heat and a film's interfaces are left out.", "known_error": "It usually reads low, and it failed its check on changes. For about 35 chalcogenide glasses and films at room temperature, it gave a median of about 0.75 of the measured value, and 0.6 to 1.15 for eight in ten. Most bulk selenides read about 0.7, as did Ge₂Sb₂Te₅, the best-measured film, while one laboratory's films and two Te-rich glasses mostly read high. It followed the changes among bulk Ge–Ga–Se glasses, but among like tellurides it did worse than assuming none. Other temperatures are unchecked, and many such glasses soften or crystallise below 600 K.", "at_300_k_w_per_m_k": 0.188, "along_x_y_and_z_at_300_k_w_per_m_k": [0.2, 0.184, 0.18], "by_temperature_w_per_m_k": {"100 K": 0.166, "150 K": 0.178, "200 K": 0.183, "250 K": 0.186, "300 K": 0.188, "400 K": 0.189, "500 K": 0.19, "600 K": 0.191}}, "run_times": ["r²SCAN+rVV10 relaxation, perturbation theory and Allen–Feldman sums in our DFT code (100 atoms): 721 s on 16 vCPUs (AMD EPYC)."]}